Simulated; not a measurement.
{"formula": "Ag3MnF6", "space_group": "P2_1/c", "property": "relaxed structure and formation energy", "method": {"name": "r²SCAN+U (U = 1.7 eV on Mn)", "program": "dft", "known_error": "On oxides and halides with a U in our tests, it missed measured formation enthalpies by 0.03 eV per atom and volumes by 1% on average. Its competing phases and elements may have used any of our builds. Put on one zero, their energies agreed within 0.13 meV per atom in nine of ten, but about one magnetic run in fifty ended in another state."}, "notes": ["A learned potential took the relaxation's first steps, and DFT finished it. No distortion of lower symmetry was looked for, except any that an order of spins or orbitals brings, so the crystal may be unstable against one.", "The hull is built from a list of measured and predicted phases of these elements, in the same method. Most of those were relaxed by a learned potential and then loosely by DFT, which in a few left the potential's cell as it was.", "The energies of the metals with a U, and of O₂, F₂ and Cl₂, each have a shift that is fitted to measured formation enthalpies.", "In our tests on fluorides of Cr and Co, the method favoured the metal's higher valence by about 0.2 eV per metal atom, which bears on the energy above the hull.", "A label such as Ag1 counts that element's sites, in the structure's order.", "The formation energy is relative to fcc Ag, Mn's fitted energy and F₂'s fitted energy.", "Our list of phases has no other structure of this formula, so none was compared.", "In our tests on five chlorides and bromides, the gap in r²SCAN with a U was up to 1.5 eV too narrow. We have tested no fluoride, whose gap may be several eV too narrow.", "r²SCAN+U can choose the wrong magnetic order, or give one to a crystal that really has none."], "caution": "Some of these results are doubtful; see the notes after them.", "structure": {"cell": {"a": 5.83, "b": 6.022, "c": 9.174, "beta": 120.79}, "sites": [["Ag", "2a", 0, 0, 0], ["Ag", "4e", 0.1971, 0.0793, 0.7411], ["Mn", "2d", 0.5, 0, 0.5], ["F", "4e", 0.1453, 0.1705, 0.4401], ["F", "4e", 0.3093, 0.7342, 0.4412], ["F", "4e", 0.4145, 0.0421, 0.2748]], "relaxed_in": "r²SCAN+U (U = 1.7 eV on Mn)", "before_relaxation": {"source": "a calculated one from the Alexandria database", "space_group": "P2_1/c", "cell": {"a": 5.977, "b": 5.941, "c": 10.017, "beta": 122.82}, "sites": [["Ag", "2a", 0, 0, 0], ["Ag", "4e", 0.2083, 0.0707, 0.7382], ["Mn", "2d", 0.5, 0, 0.5], ["F", "4e", 0.1467, 0.1858, 0.4312], ["F", "4e", 0.2943, 0.7311, 0.437], ["F", "4e", 0.4193, 0.0417, 0.2877]]}}, "values": {"formation_energy_eV_per_atom": -1.839, "energy_above_hull_meV_per_atom": 8, "band_gap_eV": 1.14, "gap_is_direct": false, "least_direct_gap_eV": 1.2, "density_g_per_cm3": 5.91, "volume_Å3_per_atom": 13.84, "magnetic_order": "ferromagnetic", "kind_of_order_is_decided_in_this_method": false, "net_moment_μB_per_formula_unit": 4.0, "dimensions_of_bonding": 3, "is_polar": false, "nearest_neighbours_Å": {"Mn–F": 1.86, "Ag–F": 2.33}, "neighbours": {"Ag1": "6 F (2 at 2.33, 2 at 2.45 and 2 at 2.55 Å) and 4 Ag (2 at 3.16 and 2 at 3.17 Å) [AgF₆ octahedron, angles 81 to 99°]", "Ag2": "8 F at 2.37 to 3.01 Å and 2 Ag at 3.16 and 3.17 Å [1 more F at 3.57 Å]", "Mn": "6 F (2 at 1.86, 2 at 1.88 and 2 at 2.11 Å) [MnF₆ octahedron, uneven bonds]", "F1": "1 Mn at 2.11 Å and 4 Ag at 2.33 to 2.68 Å", "F2": "1 Mn at 1.86 Å and 3 Ag (1 at 2.48, 1 at 2.55 and 1 at 2.78 Å)", "F3": "1 Mn at 1.88 Å and 3 Ag (2 at 2.45 and 1 at 2.55 Å)"}, "shortest_distances_of_other_pairs_Å": {"Ag–Mn": 3.3}, "lowest_mixture_of_other_formulas": [{"formula": "Ag2MnF5", "space_group": "C2/c", "share_of_atoms": 0.8, "formation_energy_eV_per_atom": -2.017, "structure_is_from": "OQMD"}, {"formula": "AgF", "space_group": "P6_3/mmc", "share_of_atoms": 0.2, "formation_energy_eV_per_atom": -1.169, "structure_is_from": "our own calculations"}], "energy_above_that_mixture_meV_per_atom": 8}, "notes_on_the_results": {"notes": ["Through its 6 F, Ag1 shares faces with 2 Ag, edges with 4 Ag, and corners with 2 Ag (Ag–F–Ag 115°) and 6 Mn. Through its 8 F, Ag2 shares faces with 1 Ag and 1 Mn, edges with 6 Ag and 2 Mn, and corners with 7 Ag and 1 Mn. Through its 6 F, Mn shares faces with 2 Ag, edges with 4 Ag, and corners with 8 Ag.", "The AgF in the mixture lies 20 meV per atom below a measured form, which is in space group Fm-3m (COD 9008598).", "The magnetic order is undecided, since the lowest states are too close to rank with confidence.", "The gap depends on the order: in r²SCAN+U and on the same k-points, another state, with opposed spins and no net moment, has a gap that is 0.23 eV wider.", "Occupations of the d shells' natural orbitals, out of 1 for each spin, with U = 1.7 eV on Mn: Mn, majority 1.00 × 2, 0.99, 0.98, 0.38 and minority 0.21, 0.13, 0.08, 0.06 × 2.", "The electrons with a U may settle in several states, and this is the lowest that a search found in this cell.", "The band gap is indirect, from Γ to the zone-boundary point k = (0.5, 0, 0). Both edges of the gap belong to the majority spin. The least direct gap within one spin lies at Γ. Here k is in the reciprocal axes of the conventional cell."]}, "run_times": {"relaxation_and_ground_state": ["The learned potential PET-OMat, first guess at the structure, which DFT may not use (20 atoms): 8 s on 4 vCPUs (Intel Xeon).", "r²SCAN+U single point, 8 runs (20 atoms, spin-polarised): from 16 s (24 k-points, light settings) to 26 s (36 k-points) on 4 vCPUs (AMD EPYC), summing to 2.9 min.", "r²SCAN+U single point, 19 runs (spin-polarised): from 10 s (20 atoms, 36 k-points, light settings) to 86 s (40 atoms, 72 k-points) on 16 vCPUs (AMD EPYC), summing to 9.3 min.", "r²SCAN+U search for the lowest filling of the orbitals, 2 runs (20 atoms, spin-polarised, light settings): 17 s (8 k-points) and 19 s (12 k-points) on 4 vCPUs (AMD EPYC).", "r²SCAN+U relaxation, 4 runs (spin-polarised): from 11 s (20 atoms, 36 k-points, 2 steps) to 92 s (40 atoms, 16 k-points, 14 steps) on 16 vCPUs (AMD EPYC), summing to 2.8 min.", "r²SCAN+U single point with band energies, 2 runs (20 atoms, 144 k-points, spin-polarised): 20 s (bands at 10 k-points) and 37 s (bands at 99 k-points) on 16 vCPUs (AMD EPYC).", "Together these used 3.7 vCPU-hours."]}}